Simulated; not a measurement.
{"formula": "SrPdAgAs2", "space_group": "P4/nmm", "property": "orbital make-up of the electronic states", "method": {"name": "r²SCAN, with Löwdin's projections of the states", "program": "our DFT code", "known_error": "In our tests on 61 crystals, our DFT code and VASP agreed within 0.05 eV on a centre and 1 point on a share nine times in ten, but another choice of orbitals often changes a share by 10 to 60% of itself, and typically moves a centre by 0.1 eV, or by 0.3 for an early metal's d and 0.7 for a metal's p."}, "notes": ["Our DFT code projects the states on free atoms' orbitals, made orthogonal by Löwdin's method, and our own script averages over energy, so counts and shares are approximate.", "A shell's centre is the mean energy of the middle 80% of its filled states, over all its element's atoms, and its marks are the means around their 10% and 90% points. Its count includes its share of the bonds, so a formally empty shell has one too.", "Energies are from the Fermi level, and states are counted down to −12 eV, or −17 for As 4s and As 4p. A shell may have gaps between its marks, so its centre is a mean and needn't be a level. Weight in a distant band can pull a mark far out, and the centre too.", "Densities of states are of both spins, and are converged to about 5%, except beside narrow peaks and in dips. Those at the Fermi level are averaged over about 0.1 eV, so beside a steep edge they take in its tail.", "The rest of the states lies in shells that aren't named, such as most elements' outer s, or in no orbital, as between the atoms. Most metals' empty p shells aren't projected on, so their neighbours' counts and shares take in part of that weight.", "The empty d shell of Sr is projected on for the shares, and not for the counts.", "The d shell of Sr is wide enough to take in part of the neighbours' states, so its weight at the Fermi level can be too high."], "structure": {"origin_choice": 2, "cell": {"a": 4.479, "c": 10.491}, "sites": [["Sr", "2c", 0.25, 0.25, 0.2583], ["Pd", "2c", 0.25, 0.25, 0.6123], ["Ag", "2a", 0.75, 0.25, 0], ["As", "2b", 0.75, 0.25, 0.5], ["As", "2c", 0.25, 0.25, 0.851]], "relaxed_in": "r²SCAN", "starting_structure": "a calculated one from the Open Quantum Materials Database"}, "values": {"filled_shells": {"Pd 4d": {"electrons_per_atom": 9.2, "centre_eV": -3.74, "lower_mark_eV": -5.4, "upper_mark_eV": -1.8}, "Ag 4d": {"electrons_per_atom": 9.8, "centre_eV": -4.78, "lower_mark_eV": -5.6, "upper_mark_eV": -3.4}, "As 4s": {"electrons_per_atom": 1.8, "centre_eV": -11.08, "lower_mark_eV": -12.4, "upper_mark_eV": -5.1}, "As 4p": {"electrons_per_atom": 4.0, "centre_eV": -3.23, "lower_mark_eV": -5.8, "upper_mark_eV": -0.8}}, "states_at_the_fermi_level_per_eV_per_atom": 0.28, "mean_states_per_eV_per_atom_in_ranges_from_the_fermi_level": {"−1.5 to 0 eV": 0.46, "−0.3 to 0 eV": 0.29, "0 to 0.3 eV": 0.32, "0 to 1.5 eV": 0.25}, "shares_at_the_fermi_level_percent": {"As 4p": 57, "Pd 4d": 19, "Sr 4d": 10, "Ag 4d": 6, "As 4s": 3, "the rest": 6}, "states_at_the_fermi_level_per_eV_per_atom_of_its_element": {"Sr 4d": 0.14, "Pd 4d": 0.26, "Ag 4d": 0.081, "As 4s": 0.021, "As 4p": 0.4}}, "ground_state": {"method": "r²SCAN", "program": "our DFT code", "energy_above_hull_meV_per_atom": 5, "magnetic_order": "none"}, "notes_on_the_results": {"notes": ["Within 1.5 eV of the Fermi level the density of states, per eV and atom and averaged over about 0.1 eV, is highest (0.64) at −1.00 eV. Within 1.5 eV of the Fermi level it is lowest (0.13) at the upper end of that range."]}, "run_times": {"this_property": ["Our DFT code, r²SCAN single point with density of states, 2 runs (10 atoms, 256 k-points, 1,575-point k-mesh for the density of states): 20 to 22 s each on 16 vCPUs (AMD EPYC).", "Of these, the runs added for the analysis of the shells (methods run: r²SCAN) used 5.3 vCPU-minutes.", "Of these, the runs added for the analysis of the Fermi level (methods run: r²SCAN) used 5.9 vCPU-minutes.", "A calculation may also rest on runs that weren't added for it."]}}